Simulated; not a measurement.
{"formula": "TaRuAs", "space_group": "Pnma", "property": "relaxed structure and formation energy", "method": {"name": "r²SCAN", "program": "dft", "known_error": "On compounds other than oxides and halides in our tests, it missed measured formation enthalpies by 0.06 eV per atom and volumes by 1.6% on average. Its competing phases and elements may have used any of our builds. Put on one zero, their energies agreed within 0.13 meV per atom in nine of ten, but about one magnetic run in fifty ended in another state."}, "notes": ["A learned potential took the relaxation's first steps, and DFT finished it. No distortion of lower symmetry was looked for, except any that an order of spins or orbitals brings, so the crystal may be unstable against one.", "In our tests the cohesive energies of 22 transition metals missed by 0.4 eV per atom on average, and a compound carries its elements' errors in proportion.", "The states at the Fermi level are averaged over about 0.1 eV.", "The formation energy is relative to bcc Ta, hcp Ru and black As (not its usual form)."], "values": {"formation_energy_eV_per_atom": -0.438, "energy_above_hull_meV_per_atom": 84, "cohesive_energy_eV_per_atom": 6.15, "band_gap_eV": 0.0, "states_at_fermi_level_per_eV_per_atom": 0.22, "unenhanced_sommerfeld_coefficient_mJ_per_K2_per_mol_of_atoms": 0.51, "density_g_per_cm3": 13.03, "volume_Å3_per_atom": 15.17, "magnetic_order": "none", "formation_energy_with_spin_orbit_eV_per_atom": -0.435, "band_gap_with_spin_orbit_eV": 0.0, "states_at_fermi_level_with_spin_orbit_per_eV_per_atom": 0.23, "dimensions_of_bonding": 3, "is_polar": false, "nearest_neighbours_Å": {"Ru–As": 2.43, "Ta–As": 2.68}, "neighbours": {"Ta": "5 As (1 at 2.68, 2 at 2.70 and 2 at 2.78 Å), 6 Ru at 2.93 to 3.01 Å and 4 Ta (2 at 3.25 and 2 at 3.38 Å) [1 more As at 3.68 Å]", "Ru": "4 As (1 at 2.43, 2 at 2.44 and 1 at 2.48 Å), 2 Ru at 2.83 Å and 6 Ta at 2.93 to 3.01 Å [RuAs₄ tetrahedron, angles 98 to 117°]", "As": "4 Ru (1 at 2.43, 2 at 2.44 and 1 at 2.48 Å) and 5 Ta (1 at 2.68, 2 at 2.70 and 2 at 2.78 Å)"}, "lowest_mixture_of_other_formulas": [{"formula": "Ta2Ru5As", "space_group": "Pbam", "share_of_atoms": 0.485, "formation_energy_eV_per_atom": -0.406, "structure_is_by_analogy": true}, {"formula": "TaAs", "space_group": "I4_1md", "share_of_atoms": 0.424, "formation_energy_eV_per_atom": -0.636, "structure_is_from": "the Materials Project"}, {"formula": "RuAs2", "space_group": "Pnnm", "share_of_atoms": 0.091, "formation_energy_eV_per_atom": -0.451, "structure_is_from": "the Materials Project"}], "energy_above_that_mixture_meV_per_atom": 70}, "structure": {"cell": {"a": 6.411, "b": 3.867, "c": 7.341}, "sites": [["Ta", "4c", 0.0247, 0.25, 0.1765], ["Ru", "4c", 0.1443, 0.25, 0.5631], ["As", "4c", 0.2629, 0.25, 0.8768]], "relaxed_in": "r²SCAN", "before_relaxation": {"source": "a calculated one, made by putting other elements into a structure from the Materials Project or the Crystallography Open Database and relaxing it with the learned potential PET-OMat", "space_group": "Pnma", "cell": {"a": 6.299, "b": 4.003, "c": 7.363}, "sites": [["Ta", "4c", 0.0222, 0.25, 0.1818], ["Ru", "4c", 0.1466, 0.25, 0.5642], ["As", "4c", 0.2591, 0.25, 0.8812]]}}, "notes_on_the_results": {"notes": ["The values with spin–orbit coupling rest on a further run, with no atom moved. All the others leave it out. The coupling's change in the states at the Fermi level is only rough, above all near a band's edge, since its tetrahedra aren't corrected for the bands' curvature.", "The hull is built from a list of measured and predicted phases of these elements, in the same method. Most of those were relaxed by a learned potential and then loosely by DFT, which in a few left the potential's cell as it was. Where a further search of such a phase's structure and magnetic order ended lower and lowers the hull, that result counts.", "Through its 5 As, Ta shares edges with 6 Ta and 6 Ru, and corners with 8 Ta (Ta–As–Ta 135 to 139°) and 8 Ru. Through its 4 As, Ru shares edges with 6 Ta and 2 Ru, and corners with 8 Ta and 8 Ru (Ru–As–Ru 105 to 127°).", "The crystal lies 84 meV per atom above another structure of this formula, one built by analogy with a form of TaRuSb, in space group F-43m. That structure has a formation energy of −0.523 eV per atom and 17.4 Å³ per atom, and is listed with 3 atoms in its primitive cell. On its own mesh of k-points, that structure's gap is 1.0 eV in r²SCAN (a full calculation, which looks between those k-points, may find it up to 1 eV narrower, or closed).", "The relaxed crystal is itself among the listed phases, one built by analogy with a form of TaFeAs.", "No lower state came from starting with parallel spins.", "It has no gap, as the valence and conduction bands overlap, by at least 0.45 eV.", "With spin–orbit coupling it has no gap, as the valence and conduction bands overlap by at least 0.37 eV. Without it there is none, as they overlap by at least 0.45 eV. The two overlaps come from different k-points, so a change in them needn't all be the coupling's."]}, "run_times": {"relaxation_and_ground_state": ["The learned potential PET-MAD, first guess at the structure, which DFT may not use (12 atoms): 13 s on 4 vCPUs (AMD EPYC).", "r²SCAN single point, 5 runs (12 atoms): from 12 s (200 k-points, light settings) to 32 s (480 k-points) on 4 vCPUs (AMD EPYC), summing to 1.8 min.", "r²SCAN relaxation (12 atoms, 224 k-points, 7 steps): 17 s on 16 vCPUs (AMD EPYC).", "r²SCAN single point with band energies, 2 runs (12 atoms, 240 k-points): 15 s (bands at 220 k-points) and 22 s (bands at 693 k-points) on 16 vCPUs (AMD EPYC).", "r²SCAN single point with band energies, 2 runs (12 atoms, 240 k-points): 18 s (bands at 10 k-points) and 21 s (bands at 27 k-points) on 4 vCPUs (AMD EPYC).", "r²SCAN single point with density of states (12 atoms, 108 k-points, 864-point k-mesh for the density of states): 13 s on 16 vCPUs (AMD EPYC).", "r²SCAN+SOC single point with density of states (12 atoms, 108 k-points, 864-point k-mesh for the density of states): 35 s on 16 vCPUs (AMD EPYC).", "r²SCAN+SOC single point with band energies, 2 runs (12 atoms, 108 k-points, bands at 17 k-points): 16 to 17 s each on 16 vCPUs (AMD EPYC).", "Together these used 47 vCPU-minutes."]}}